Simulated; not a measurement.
{"formula": "MgNi3Ge2", "space_group": "P6_3/mmc", "property": "optical response and colour of a metal", "method": {"name": "r²SCAN", "program": "dft", "known_error": "In our tests on 21 metals, its reflectance near 633 nm missed the measured one by 4 percentage points in the median, but by 19 to 28 in copper, TiN and AuAl₂, and in an earlier test by 38 in VN."}, "notes": ["The spectrum is that of independent particles, without local fields or spin–orbit coupling. The free electrons' damping isn't calculated, but taken as 0.1 eV. The transitions between bands are smeared by 0.1 eV, and their lifetimes, which would smooth peaks and dips, are left out.", "A reflectance is a flat surface's at normal incidence, and the colour is that of its mirror reflection in daylight. They and ε are means over polarisations. The film is free-standing and has that mean ε, and the sunlight is AM1.5G. The sphere is far smaller than the wavelength, and a value for a range is a mean over photon energy.", "The lowest plasmon is taken as the first energy at which ε₁ rises through zero with an ε₂ under 2, or under 5 if that zero is sharp. The strongest peak of energy loss can lie far higher. Over 8 eV ε₁ often grazes zero, so the plasmon can be many eV wide, and another zero could have counted. Its energy hasn't been tested against measurement."], "values": {"unscreened_plasma_energy_of_free_electrons_eV": 5.45, "least_unscreened_plasma_energy_over_polarisations_eV": 4.12, "polarisation_of_plasmon_and_onset": "across c", "lowest_plasmon_eV": 17.61, "interband_onset_eV": null, "reflectance_percent": {"450 nm": 46, "550 nm": 54, "633 nm": 55, "650 nm": 56}, "permittivity_at_633_nm": {"ε1": -3.5, "ε2": 16}, "interband_ε2": {"0.5 eV": 46, "0.75 eV": 31, "1 eV": 25, "1.25 eV": 26, "1.5 eV": 19, "2 eV": 15, "3 eV": 10, "5 eV": 8.6}, "plasmonic_quality_−ε1/ε2_at_633_nm": 0.22, "colour_CIELAB": {"L*": 78, "a*": -1, "b*": 7, "C*": 7}, "sunlight_absorbed_by_an_opaque_piece_percent": 39, "daylight_through_a_10_nm_film_percent": 30, "width_of_hyperbolic_range_eV": 0.0, "absorption_of_a_small_sphere_in_water_um2_per_um3": {"400 to 700 nm": 20, "700 to 1350 nm": 6.1}, "mean_interband_ε2_from_800_to_2500_nm": 28}, "structure": {"cell": {"a": 4.023, "c": 11.194}, "sites": [["Mg", "2b", 0, 0, 0.25], ["Ni", "2a", 0, 0, 0], ["Ni", "4f", "1/3", "2/3", 0.1202], ["Ge", "4f", "1/3", "2/3", 0.5972]], "relaxed_in": "r²SCAN", "starting_structure": "a calculated one from the Alexandria database"}, "ground_state": {"method": "r²SCAN", "program": "dft", "energy_above_hull_meV_per_atom": 38, "magnetic_order": "none"}, "notes_on_the_results": {"notes": ["The free electrons' plasma energy is 5.45 eV (6.0 across c and 4.1 along c). The plasmon is given for light polarised across c, where the crystal conducts best. That polarisation's ε₁ first rises through zero at 2.96 eV, but with an ε₂ of 11 that is too damped to count as a plasmon. The lowest zero that is sharp, or has little loss, is the plasmon at 17.61 eV.", "For light polarised across c, the ε₂ of the transitions between bands is already over 1 at 0.3 eV, the lowest energy that is looked at, so no onset is given. A clear window, in which it stays under 1 just above the plasmon, is looked for only where the plasmon lies under 5 eV.", "At 633 nm, by axis, ε is −0.66 + 16i across c and −9.2 + 15i along c. Depending on the polarisation, it reflects 51% across c and 64% along c, a contrast of 13 points.", "The absorption of a small sphere of it in water has no strong, clear peak between 0.5 and 5 eV, but rises to 56 μm² per μm³ by 5 eV. The sphere's plasmon needs ε₁ near −3.5 and a small ε₂.", "From 3.84 eV to 5.22 eV, ε₁ is negative for one polarisation and positive for another, and that is the widest of several such stretches. But to count as hyperbolic it has to be larger in size than ε₂ in both, and no such range is 0.05 eV wide. Within that stretch it comes nearest at 4.08 eV, where ε is −1.8 + 11i across c and 3.5 + 9.4i along c."]}, "run_times": {"this_property": ["r²SCAN single point with independent-particle optics (12 atoms, 484 k-points, 174 bands, k·p interpolation between the k-points): 2.0 min on 4 vCPUs (Intel Xeon)."]}}